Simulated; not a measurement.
{"material": "amorphous In₆₄Zn₂₁Sn₁₅ oxide", "family": "amorphous oxide semiconductors", "design": {"base": "In", "second": "Sn", "second_percent": 15, "third": "Zn", "third_percent": 21, "fourth": null, "fourth_percent": 0}, "nominal_atomic_percent": {"In": 25.91, "O": 59.51, "Sn": 6.07, "Zn": 8.5}, "method": "One cell of this glass, which learned potentials quenched from the melt and DFT then relaxed. One cell's values scatter about the glass's. Springs kept the hot anions from pairing. So fast a quench leaves more disorder than a real glass has, and the composition may really crystallise or unmix. VASP then calculated the cells in r²SCAN+rVV10 at one k-point, without spin. A cell counts as relaxed if no force is over 0.15 eV/Å. A learned potential proposes how the ions follow a strain or a field, and directions in which it slides are pinned. That can leave one cell's modulus a fifth too high. The moduli are Voigt's averages, an upper bound. Neighbours are counted within 1.32 times the cation's usual distance to its three nearest anions, and their means are over the cations. The mean bond length averages each kind of bond's median. The formation energy is from the elements' crystals and molecules, whose runs had their own cutoff and k-meshes, with no correction. The electrons' responses are plain r²SCAN's. ε∞ is from our DFT code, by perturbation theory on a 3×3×3 mesh, with the cells as VASP had relaxed them. The ions' part of κ is VASP's, with Born charges from a finite field at one k-point. The spectrum is VASP's, of independent electrons on a 3×3×3 mesh, with the empty bands raised by HSE06's shift. Tauc's line is fitted where α is 30,000 to 200,000 per cm, and no gap is given where it ends well below the cells' lowest transitions. The index is at 633 nm, from our DFT code's ε∞, with that spectrum's dispersion.", "check_against_measurements": {"summary": "Against measurements on dense films and bulk glasses of oxides and oxynitrides, this method's mean error, and its root-mean-square error in a change, were: density 1% low and 5% (45 cases); Young's modulus 18% low and 21% (29 cases); index 1% high and 3% (34 cases); dielectric constant κ 3% low and 37% (76 cases); Tauc gap 13% low and 23% (31 cases, and 1 with no value). Over amorphous materials of all sorts, they were 1% high and 2% for 50 bond lengths, and 1% high and 13% for 53 coordination numbers. No formation energy or thermal conductivity was compared. Those cases had ε∞ from VASP's finite field at one k-point, so the index and κ with our DFT code's ε∞ haven't been compared with measurements.", "properties": {"density": {"bar": "met", "least_change_taken_as_resolved": "12%"}, "Young's modulus": {"bar": "missed, with an error in a change of 21% (23% among films), against a bar of 11% and 64% for predicting no change", "least_change_taken_as_resolved": "26%"}, "refractive index": {"bar": "missed, with an error in a change of 4.1% among films, against a bar of 3.5% and 19% for predicting no change", "least_change_taken_as_resolved": "7%"}, "dielectric constant κ": {"bar": "missed, with an error in a change of 37% (45% among films), against a bar of 15% and 90% for predicting no change", "least_change_taken_as_resolved": "57%"}, "mean bond length": {"bar": "missed, with an error in a change of 2.7% among films, against a bar of 2% and 22% for predicting no change", "least_change_taken_as_resolved": "4%"}, "mean coordination number": {"bar": "missed, with an error in a change of 13% (15% among films), against a bar of 10% and 69% for predicting no change", "least_change_taken_as_resolved": "17%"}}}, "atoms_in_the_cell": {"In": 26, "O": 59, "Sn": 6, "Zn": 8}, "density_g_per_cm3": 6.599, "youngs_modulus_gpa": 106.199, "mean_coordination": 5.35, "mean_bond_length_angstrom": 2.115, "formation_energy_ev_per_atom": -1.752, "static_dielectric_constant": 15.821, "refractive_index": 2.177, "bulk_modulus_gpa": 116.258, "shear_modulus_gpa": 39.399, "electronic_dielectric_constant": 4.431, "hse06_gap_between_levels_at_gamma_ev": 2.114, "failures": [], "structure_from_the_learned_potential": {"cubic_cell_side_angstrom": 10.909, "positions_angstrom": {"In": [[5.726, 4.545, 4.922], [3.185, 9.39, 0.851], [2.152, 5.147, 5.926], [3.146, 2.121, 5.605], [6.383, 9.626, 2.168], [8.039, 2.724, 6.391], [2.099, 4.228, 10.307], [0.912, 7.756, 3.992], [2.386, 10.396, 8.641], [6.803, 8.988, 10.032], [10.574, 10.65, 10.262], [8.215, 10.492, 4.948], [8.175, 3.853, 2.802], [7.022, 5.762, 8.129], [7.88, 3.038, 10.29], [10.855, 2.779, 7.888], [0.319, 10.843, 2.522], [3.368, 10.261, 4.078], [5.784, 1.792, 3.092], [4.311, 6.421, 10.534], [6.921, 7.536, 4.938], [3.805, 7.053, 3.176], [10.71, 2.728, 0.813], [5.407, 0.901, 10.489], [0.192, 2.556, 4.428], [9.194, 8.142, 7.875]], "O": [[3.979, 4.015, 6.111], [3.346, 3.103, 0.718], [6.454, 4.107, 6.956], [4.73, 8.418, 10.667], [7.203, 7.738, 8.506], [1.244, 3.21, 6.215], [4.396, 1.606, 7.323], [2.218, 6.34, 10.123], [2.803, 6.512, 7.303], [10.203, 6.861, 0.643], [7.141, 2.585, 1.48], [4.722, 0.742, 4.798], [0.394, 6.44, 5.622], [9.361, 9.673, 6.51], [1.187, 4.348, 1.428], [0.036, 9.679, 4.268], [6.264, 10.672, 8.734], [3.47, 0.145, 10.298], [7.287, 0.805, 6.463], [0.096, 3.797, 9.74], [4.754, 3.588, 3.35], [10.108, 4.271, 3.761], [4.538, 8.972, 2.685], [2.172, 2.594, 3.648], [7.385, 0.329, 3.179], [10.03, 6.901, 3.281], [10.138, 1.705, 2.687], [7.156, 2.92, 4.439], [9.57, 4.104, 6.52], [4.779, 0.678, 1.649], [9.281, 4.268, 1.069], [7.937, 8.692, 3.503], [2.418, 5.543, 3.845], [1.96, 7.895, 2.018], [9.223, 1.453, 10.827], [5.148, 6.546, 4.748], [10.442, 6.784, 8.713], [8.812, 2.172, 8.316], [8.3, 6.763, 6.374], [9.967, 1.189, 5.571], [1.976, 0.378, 5.43], [8.983, 9.752, 9.29], [1.235, 9.05, 7.323], [2.35, 10.701, 2.34], [3.904, 9.74, 7.329], [2.802, 8.345, 4.683], [5.934, 2.639, 9.542], [0.922, 1.004, 0.527], [5.123, 5.342, 8.998], [4.043, 5.726, 1.57], [7.696, 5.541, 4.113], [9.859, 9.785, 1.353], [1.409, 9.274, 10.304], [0.582, 0.659, 8.18], [6.378, 9.42, 5.63], [6.968, 10.639, 0.425], [2.792, 3.446, 8.594], [8.114, 4.919, 9.586], [7.294, 7.978, 0.986]], "Sn": [[3.001, 4.088, 2.472], [0.282, 10.522, 6.234], [4.702, 3.502, 8.109], [9.524, 5.617, 5.187], [9.056, 8.014, 1.871], [5.476, 10.849, 6.807]], "Zn": [[10.658, 5.424, 2.081], [2.853, 1.287, 1.031], [8.327, 0.862, 1.527], [1.319, 7.029, 8.328], [9.829, 5.531, 10.071], [8.173, 0.335, 8.307], [1.063, 7.523, 0.289], [3.077, 8.219, 6.573]]}}, "structure_relaxed_by_dft": {"cubic_cell_side_angstrom": 10.913, "positions_angstrom": {"In": [[5.724, 4.54, 4.924], [3.187, 9.395, 0.85], [2.154, 5.152, 5.937], [3.142, 2.12, 5.606], [6.386, 9.617, 2.168], [8.048, 2.715, 6.383], [2.099, 4.235, 10.309], [0.907, 7.773, 4.013], [2.389, 10.406, 8.65], [6.81, 8.998, 10.03], [10.574, 10.651, 10.272], [8.214, 10.478, 4.947], [8.165, 3.869, 2.788], [7.028, 5.76, 8.12], [7.891, 3.031, 10.274], [10.857, 2.785, 7.889], [0.319, 10.851, 2.53], [3.379, 10.263, 4.074], [5.789, 1.788, 3.093], [4.318, 6.423, 10.53], [6.906, 7.533, 4.938], [3.795, 7.055, 3.182], [10.712, 2.729, 0.814], [5.411, 0.908, 10.506], [0.19, 2.574, 4.429], [9.195, 8.142, 7.875]], "O": [[3.984, 4.014, 6.115], [3.353, 3.102, 0.715], [6.465, 4.098, 6.955], [4.733, 8.423, 10.667], [7.203, 7.737, 8.508], [1.246, 3.216, 6.22], [4.397, 1.605, 7.328], [2.222, 6.345, 10.128], [2.805, 6.515, 7.313], [10.206, 6.868, 0.642], [7.134, 2.584, 1.47], [4.722, 0.748, 4.8], [0.394, 6.446, 5.627], [9.363, 9.676, 6.513], [1.187, 4.347, 1.43], [0.021, 9.691, 4.278], [6.272, 10.681, 8.74], [3.475, 0.146, 10.305], [7.292, 0.797, 6.455], [0.099, 3.793, 9.745], [4.752, 3.58, 3.352], [10.102, 4.276, 3.756], [4.54, 8.964, 2.682], [2.167, 2.598, 3.644], [7.384, 0.322, 3.187], [10.034, 6.911, 3.289], [10.134, 1.708, 2.691], [7.164, 2.924, 4.432], [9.571, 4.11, 6.504], [4.776, 0.666, 1.659], [9.285, 4.278, 1.065], [7.937, 8.685, 3.504], [2.421, 5.535, 3.851], [1.951, 7.899, 2.038], [9.231, 1.45, 10.827], [5.133, 6.539, 4.758], [10.444, 6.783, 8.711], [8.816, 2.177, 8.314], [8.302, 6.769, 6.368], [9.979, 1.208, 5.589], [1.974, 0.374, 5.426], [8.99, 9.746, 9.293], [1.24, 9.054, 7.328], [2.347, 10.698, 2.344], [3.911, 9.746, 7.346], [2.805, 8.351, 4.691], [5.937, 2.638, 9.542], [0.918, 1.003, 0.531], [5.13, 5.342, 8.993], [4.054, 5.729, 1.571], [7.687, 5.553, 4.096], [9.86, 9.789, 1.36], [1.412, 9.272, 10.307], [0.582, 0.662, 8.184], [6.37, 9.416, 5.634], [6.973, 10.64, 0.432], [2.797, 3.45, 8.599], [8.122, 4.917, 9.576], [7.298, 7.965, 0.975]], "Sn": [[3.007, 4.091, 2.469], [0.282, 10.533, 6.245], [4.707, 3.5, 8.107], [9.525, 5.63, 5.179], [9.057, 8.014, 1.87], [5.481, 10.855, 6.815]], "Zn": [[10.669, 5.433, 2.089], [2.847, 1.289, 1.04], [8.333, 0.861, 1.534], [1.32, 7.076, 8.332], [9.837, 5.533, 10.081], [8.186, 0.331, 8.299], [1.072, 7.516, 0.3], [3.107, 8.217, 6.583]]}}, "run_times": ["r²SCAN response to a field in our DFT code, 4 runs (99 to 101 atoms): 27 to 43 s each on one H100."]}